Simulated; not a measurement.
{"formula": "Ga8Al", "space_group": "P-1", "property": "electric field gradients and quadrupole couplings", "method": {"name": "r²SCAN", "program": "dft", "known_error": "In our tests on 74 crystals, 83 quadrupole couplings of various elements lay typically 10% from the measured ones, and within 25% four times in five, though small ones can be far off."}, "notes": ["The gradients are for atoms at rest. Vzz is the tensor's principal value of largest size. A coupling is the size of eQVzz/h, for the isotope's tabulated quadrupole moment Q (Stone, IAEA, INDC(NDS)-0833, 2021). A site's number counts its element's sites in the structure's order."], "caution": "The crystal's structure or ground state is in some doubt; see the notes after the results.", "values": {"sites": {"Ga1": {"Vzz_1e21_V_per_m2": -2.68, "asymmetry": 0.39, "isotope": "69Ga", "quadrupole_coupling_size_MHz": 11.1, "highest_NQR_line_MHz": 5.67}, "Ga2": {"Vzz_1e21_V_per_m2": -3.66, "asymmetry": 0.36, "isotope": "69Ga", "quadrupole_coupling_size_MHz": 15.1, "highest_NQR_line_MHz": 7.73}, "Ga3": {"Vzz_1e21_V_per_m2": -5.33, "asymmetry": 0.32, "isotope": "69Ga", "quadrupole_coupling_size_MHz": 22.0, "highest_NQR_line_MHz": 11.2}, "Ga4": {"Vzz_1e21_V_per_m2": -3.24, "asymmetry": 0.66, "isotope": "69Ga", "quadrupole_coupling_size_MHz": 13.4, "highest_NQR_line_MHz": 7.16}, "Al": {"Vzz_1e21_V_per_m2": -2.44, "asymmetry": 0.28, "Vzz_axis": "at 42° to its shortest bond (to Ga)", "isotope": "27Al", "quadrupole_coupling_size_MHz": 8.66, "highest_NQR_line_MHz": 2.56}}}, "structure": {"cell": {"a": 2.737, "b": 7.921, "c": 7.78, "alpha": 77.19, "beta": 84.58, "gamma": 83.51}, "sites": [["Ga", "2i", 0.1528, 0.7002, 0.324], ["Ga", "2i", 0.6344, 0.6465, 0.6478], ["Ga", "2i", 0.566, 0.3246, 0.0137], ["Ga", "2i", 0.4617, 0.9863, 0.6774], ["Al", "1a", 0, 0, 0]], "relaxed_in": "r²SCAN", "starting_structure": "a calculated one from the Alexandria database"}, "ground_state": {"method": "r²SCAN", "program": "dft", "energy_above_hull_meV_per_atom": 96, "magnetic_order": "none"}, "notes_on_the_results": {"notes": ["By Löwdin's projections, Al's p orbital along the axis of Vzz holds 0.71 electrons, and the two across it 0.58 each on average. These counts move charge from anions to cations, so they compare only between sites with like neighbours, and to about 0.03 electron. In our tests an imbalance of under 0.2 electron followed the gradient poorly.", "At Ga1, Ga2, Ga3 and Ga4, a coarser mesh of k-points may change the gradient by up to a quarter, or by 0.04 × 10²¹ V/m² where it is small.", "The remaining notes are on the crystal's structure and ground state.", "The crystal's relaxation moved far from the starting structure."]}, "run_times": {"this_property": ["r²SCAN single point with electric field gradients, 2 runs (9 atoms): 25 s (1,152 k-points) and 47 s (2,754 k-points) on 16 vCPUs (AMD EPYC).", "r²SCAN single point (9 atoms, 570 k-points): 23 s on 16 vCPUs (AMD EPYC).", "Together these used 25 vCPU-minutes."]}}